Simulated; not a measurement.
{"series": "cyclo[C(CF3)CHC(CF3)OSiHO]*, on the clean faces of conductors", "what_changes": "the face", "about": "These values are gathered from the members' own records, and the series may have further members that aren't given here. A pair of members is compared in the methods that have both. The methods disagree on it if two put it in opposite orders, each by more than any stated margin, and it's otherwise too close to tell if one is within that margin. Signs are counted likewise. A percentage is null where the mean size is within the margin. Agreement between methods doesn't show that they're right.", "quantities": [{"quantity": "the energy of 6 HF(g) + 5 CH4(g) + 2 H2O(g) + SiH4(g) → cyclo[C(CF3)CHC(CF3)OSiHO]* + 16 H2(g), in eV", "methods_and_checks": ["Plane-wave PAW DFT. rev-vdW-DF2 made the structures and vibrations, from starts that learned potentials proposed, and r²SCAN+rVV10, optB88-vdW and RPBE are single points on those structures. optB88-vdW is close kin to rev-vdW-DF2, so their agreement shows little, and RPBE has no dispersion, so it binds large fragments too weakly. A star marks what is adsorbed. Each fragment is alone in its cell on a clean face, where a film that grows is crowded and rough. Energies are electronic, with no zero-point energy unless they say so. Against 9 binding energies of H, O and small molecules on Ru, Rh and Ir, derived from measurements, the mean absolute error was 0.33 eV (29% of the mean size) in rev-vdW-DF2, 0.49 (43%) in r²SCAN+rVV10, 0.33 (29%) in optB88-vdW and 0.29 (25%) in RPBE. In rev-vdW-DF2, all of them were too strong. RPBE's error is mostly that of NH₃ and two alkanes, which it binds too weakly or not at all. In rev-vdW-DF2, 7 differences between them of over 0.2 eV (0.61 on average) were 25% off, and 100% had the right sign. So rev-vdW-DF2 missed our pass mark (0.2 eV and 25%, with differences under 50% off and 85% right in sign). Trends between faces are barely tested. No measured case had a halogen, a precursor or a large ligand, or was on Mo or a compound."], "members": [{"member": "Cu(111)", "rev-vdW-DF2": 7.9, "r²SCAN+rVV10": 8.17, "optB88-vdW": 7.53, "RPBE": 11.42}, {"member": "Ir(111)", "rev-vdW-DF2": 5.66, "r²SCAN+rVV10": 5.72, "optB88-vdW": 5.39, "RPBE": 9.65}, {"member": "Ir(211)", "rev-vdW-DF2": 4.86, "r²SCAN+rVV10": 4.91, "optB88-vdW": 4.62, "RPBE": 8.55}, {"member": "Rh(111)", "rev-vdW-DF2": 5.78, "r²SCAN+rVV10": 5.88, "optB88-vdW": 5.49, "RPBE": 9.76}], "agreement": {"margin": 0.05, "all methods but RPBE": {"on_each_member's_sign": {"agree": 4, "disagree": 0}, "on_each_pair's_order": {"agree": 6, "disagree": 0}}, "all methods": {"on_each_member's_sign": {"agree": 4, "disagree": 0}, "on_each_pair's_order": {"agree": 6, "disagree": 0}}, "r²SCAN+rVV10 against rev-vdW-DF2": {"on_each_member's_sign": {"agree": 4, "disagree": 0}, "on_each_pair's_order": {"agree": 6, "disagree": 0}, "mean_difference": 0.12, "mean_absolute_difference_as_percent_of_the_mean_size": 2.0, "mean_absolute_difference_in_changes_between_members_as_percent_of_their_mean_size": 7.6}, "optB88-vdW against rev-vdW-DF2": {"on_each_member's_sign": {"agree": 4, "disagree": 0}, "on_each_pair's_order": {"agree": 6, "disagree": 0}, "mean_difference": -0.293, "mean_absolute_difference_as_percent_of_the_mean_size": 4.8, "mean_absolute_difference_in_changes_between_members_as_percent_of_their_mean_size": 4.4}, "RPBE against rev-vdW-DF2": {"on_each_member's_sign": {"agree": 4, "disagree": 0}, "on_each_pair's_order": {"agree": 6, "disagree": 0}, "mean_difference": 3.79, "mean_absolute_difference_as_percent_of_the_mean_size": 62.7, "mean_absolute_difference_in_changes_between_members_as_percent_of_their_mean_size": 18.4}}}]}